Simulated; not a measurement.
{"formula": "ScSnO2", "space_group": "R-3m", "property": "Bader charges", "method": {"name": "r²SCAN, with Bader's analysis of the density", "program": "our DFT code", "known_error": "In our tests on over 100 crystals, our DFT code's and VASP's mean charges of an element differed by 0.01 e in the median, and by about 0.3 e at most, in perchlorates, where our DFT code's match a calculation with all the electrons."}, "notes": ["A Bader charge is not an oxidation state: in a salt it's usually smaller, and in an alloy it also counts how the atoms share the space.", "Our own script averages the atoms' charges, and gives any maximum of the density on a bond between two like atoms of a non-metal or metalloid to those atoms.", "Electrons between the atoms, as in an electride, count as an atom's unless the density has a maximum there.", "The values leave out spin–orbit coupling."], "values": {"mean_charges_e": {"Sc": 2.08, "Sn": 0.68, "O": -1.38}, "mean_basin_volumes_Å3": {"Sc": 8.4, "Sn": 22.9, "O": 14.1}}, "structure": {"cell": {"a": 3.204, "c": 20.072}, "sites": [["Sc", "3a", 0, 0, 0], ["Sn", "3b", 0, 0, 0.5], ["O", "6c", 0, 0, 0.3855]], "relaxed_in": "r²SCAN", "starting_structure": "a calculated one from the Alexandria database"}, "ground_state": {"method": "r²SCAN", "program": "our DFT code", "energy_above_hull_meV_per_atom": 124, "magnetic_order": "none"}, "run_times": {"this_property": ["Our DFT code, r²SCAN single point with Bader charges (4 atoms, 4,096 k-points): 17 s on 4 vCPUs (AMD EPYC)."]}}